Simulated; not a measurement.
{"formula": "CsTlGeSeS2", "space_group": "C2/m", "property": "electric field gradients and quadrupole couplings", "method": {"name": "r²SCAN+rVV10", "program": "dft", "known_error": "In our tests on 74 crystals, 83 quadrupole couplings of various elements lay typically 10% from the measured ones, and within 25% four times in five, though small ones can be far off."}, "notes": ["The gradients are for atoms at rest. Vzz is the tensor's principal value of largest size. A coupling is the size of eQVzz/h, for the isotope's tabulated quadrupole moment Q (Stone, IAEA, INDC(NDS)-0833, 2021). A site's number counts its element's sites in the structure's order.", "Spin–orbit coupling is left out, which can move the gradients at and beside Tl. In our tests it moved some heavy elements' by next to nothing, and Bi's in Bi₂Se₃ by over half.", "We haven't compared a gradient at Tl with measurement, so the known error doesn't cover it.", "The remaining notes are on the crystal's structure and ground state.", "The gap in r²SCAN+rVV10 is typically 20 to 30% too narrow, by our tests."], "caution": "Some of these results are doubtful; see the notes after them.", "structure": {"cell": {"a": 13.575, "b": 6.908, "c": 9.971, "beta": 127.42}, "sites": [["Cs", "4i", 0.2142, 0, 0.843], ["Tl", "4i", 0.4074, 0, 0.6178], ["Ge", "4i", 0.1185, 0, 0.1889], ["Se", "4i", 0.1172, 0, 0.4189], ["S", "4g", 0, 0.2415, 0], ["S", "4i", 0.3044, 0, 0.2578]], "relaxed_in": "r²SCAN+rVV10", "starting_structure": "a calculated one from the Open Quantum Materials Database"}, "values": {"sites": {"Cs": {"Vzz_1e21_V_per_m2": 4.15, "asymmetry": 0.3, "isotope": "133Cs", "quadrupole_coupling_size_MHz": 0.344, "highest_NQR_line_MHz": 0.073}, "Tl": {"Vzz_1e21_V_per_m2": -10.9, "asymmetry": 0.31}, "Ge": {"Vzz_1e21_V_per_m2": 6.97, "asymmetry": 0.86, "isotope": "73Ge", "quadrupole_coupling_size_MHz": 33.0, "highest_NQR_line_MHz": 5.16}, "Se": {"Vzz_1e21_V_per_m2": 33.9, "asymmetry": 0.1}, "S1": {"Vzz_1e21_V_per_m2": -14.0, "asymmetry": 0.67, "Vzz_axis": "at 89° to its shortest bond (to Ge)", "isotope": "33S", "quadrupole_coupling_size_MHz": 23.5, "highest_NQR_line_MHz": 12.6}, "S2": {"Vzz_1e21_V_per_m2": 15.5, "asymmetry": 0.22, "Vzz_axis": "towards a neighbouring Ge", "isotope": "33S", "quadrupole_coupling_size_MHz": 26.0, "highest_NQR_line_MHz": 13.1}}}, "ground_state": {"method": "r²SCAN+rVV10", "program": "dft", "energy_above_hull_meV_per_atom": 0, "magnetic_order": "none"}, "notes_on_the_results": {"notes": ["By Löwdin's projections, S1's p orbital along the axis of Vzz holds 1.77 electrons, and the two across it 1.38 each on average; S2's p orbital along the axis of Vzz holds 1.27 electrons, and the two across it 1.67 each on average. These counts move charge from anions to cations, so they compare only between sites with like neighbours, and to about 0.03 electron. In our tests such counts followed large changes of a gradient, but not always those of about 10%.", "Where the asymmetry is near 1, Vzz's sign and axis say little.", "The remaining notes are on the crystal's structure and ground state.", "The crystal's relaxation began in space group P-1 with 12 atoms in the primitive cell, and ended within 0.03 Å of the higher symmetry of space group C2/m."]}, "run_times": {"this_property": ["r²SCAN+rVV10 single point with electric field gradients (12 atoms, 120 k-points): 8 s on 16 vCPUs (AMD EPYC).", "r²SCAN+rVV10 single point (12 atoms, 120 k-points): 10 s on 16 vCPUs (AMD EPYC).", "Together these used 4.8 vCPU-minutes."]}}